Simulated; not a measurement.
{"material": "A free film of polar orthorhombic (Pca2₁) ZrO2 with (010) faces, 6 layers of cations thick, in a 2×1 cell, at its crystal's own lattice, bare, doped with 1 × (2 Al for Zr and 1 O vacancy) in the cell", "series": ["A free film of ZrO2, 6 layers of cations thick, with 4 in each, at its crystal's own lattice, doped with 1 × (2 Al for Zr and 1 O vacancy) in the cell. What changes is the phase and its face.", "A free film of a compound in the phase polar orthorhombic (Pca2₁) with (010) faces, 6 layers of cations thick, in a 2×1 cell, at its crystal's own lattice, bare, doped with 1 × (2 Al for the host's cation and 1 O vacancy) in the cell. What changes is the compound.", "A free film of polar orthorhombic (Pca2₁) ZrO2 with (010) faces, 6 layers of cations thick, in a 2×1 cell, at its crystal's own lattice, bare, doped with 1 × (a dopant's neutral group) in the cell. What changes is the dopant."], "method": "Plane-wave PAW DFT in VASP 6.6.1, with static nuclei and a 600 eV cutoff, on a neutral periodic film of Zr22Al2O47 with 14 Å of vacuum and a dipole correction. It was cut from the crystal's r²SCAN+rVV10 structure (indexed on a cell of 5.273, 5.062 and 5.085 Å at 90.0°, 90.0° and 90.0°), with a face of 10.169 × 5.273 Å at 90.0°. Energies are on a 1×2 k-mesh that is shifted off Γ. Levels are on a 1×2 one with Γ, which can miss a band's edge, and so are HSE06's energies, as differences from r²SCAN+rVV10's. One-shot HSE06 is HSE06's energy and levels on r²SCAN+rVV10's orbitals, without self-consistency. There is no vibrational energy, substrate or electrode. The cell has 24 cation sites, 4 in each layer, so the dopants aren't dilute. At each depth the learned potential PET-MAD, with an electrostatic term of ours, searched their sites and surroundings, from the undoped film's r²SCAN+rVV10 structure. The dopants stay in the named layers of cations, or for an anion beside them, and anything that only balances their charge may lie about a layer further. The middle is only 2 layers under a face's, so it isn't the bulk. It is both central layers, which dopants may share, so the sign of the vacuum's step there can depend on which the search took. r²SCAN+rVV10 relaxed the lowest few, with every atom free and steps from PET-MAD, and the other functionals' values are single points on the lowest that keeps the phase, or failing that the lowest. For the solution energy the undoped film takes up 2 cations of corundum and gives off 2 cations of monoclinic ZrO2. By our own mark, a doped film keeps its phase if the bonds of the half of its cations that lie furthest from the dopants are, as vectors, within 0.16 Å of the undoped film's on average.", "known_errors": ["r²SCAN+rVV10's segregation energies, against 4 estimated from annealed surfaces (Y in ZrO2 and Al2O3, Ca in MgO and Mg in Al2O3): 143% off on average (our mark is 50%), and 3 are too large in size; 4 of 4 have the right sign. This missed our marks. Their trends across dopants, and the solution energies, are unchecked.", "The crystals' ionisation energies in HSE06, one-shot or self-consistent, against 9 from photoemission on oxides and GaN: 7% off on average (our mark is 10%), and 3 are too large in size; the changes between them are 71% off (mark 50%), and 24 of 27 go the right way. This missed our marks.", "A search with twice the effort, from another seed, found a lower form, by over 0.05 eV a cell, in 3 of 35 of the dopants' depths that keep their phase. The largest gain was 1.05 eV a cell, or 70% of their mean solution energy.", "In PBEsol, Quantum ESPRESSO's energies for each area differ from VASP's by 1.1% on average, in 82 of our bare films.", "On average over the 319 of our bare ZrO2 films that had both, one-shot HSE06 differs from self-consistent HSE06 by 0.2% in the energy for each area, +0.05 eV (+0.6%) in the ionisation energy and +0.12 eV (+2.4%) in the gap.", "A dopant's own empty level may be further off. One-shot gaps are wider than self-consistent ones by 10% in TiO2, 32% in CeO2, and within 5% of them in our other compounds that had both.", "A doped film often has several nearly tied forms, and which is lowest can change the vacuum's step by 1 eV, or as much as its whole size."], "doubts": ["Some of these results are doubtful; see the notes after them."], "thickness_at_the_crystal's_density_nm": 1.52, "segregation_energy_eV_per_Al": {"about": "The film's energy with the dopants there, over that with them in its middle.", "in the top layer": {"r²SCAN+rVV10": -0.49, "r²SCAN": -0.427, "PBEsol": -0.392, "LDA": -0.543, "one-shot HSE06": -0.443, "methods_agree_on_the_sign": "yes"}, "in the second layer": {"r²SCAN+rVV10": -0.131, "r²SCAN": -0.089, "PBEsol": -0.074, "LDA": -0.139, "one-shot HSE06": -0.076, "methods_agree_on_the_sign": "yes"}}, "about_the_edges": "Against the vacuum beside each face. The film's own edges are its last filled and first empty levels, wherever in the film they lie.", "the_undoped_film's_own_edges_eV": {"r²SCAN+rVV10": {"top": {"ionisation_energy": 7.99, "electron_affinity": 3.94}, "bottom": {"ionisation_energy": 7.99, "electron_affinity": 3.94}, "gap": 4.05}, "one-shot HSE06": {"top": {"ionisation_energy": 8.76, "electron_affinity": 3.5}, "bottom": {"ionisation_energy": 8.76, "electron_affinity": 3.5}, "gap": 5.26}}, "about_the_sites": "Coordinations are Hoppe's effective ones, with their weighted bond lengths, and charges are Bader's. A vacancy's place is the undoped film's O site that is left over when the others are paired with the doped film's anions. Those often move so that two or more sites share the vacancy, and another of them, a few Å away, could then as well have been given.", "with_the_dopants": {"in the top layer": {"search": "PET-MAD relaxed 1009 starts, of which 10 left the phase, and r²SCAN+rVV10 relaxed 3. Of PET-MAD's starts, 6 came from the forms that like dopants or hosts take. The others ended +0.00 and +0.05 eV from this one.", "r²SCAN+rVV10_change_in_the_bonds_far_from_them_A": 0.09, "that_change_in_each_layer_from_the_top_A": [0.59, 0.44, 0.33, 0.18, 0.05, 0.02], "solution_energy_eV_per_Al": {"r²SCAN+rVV10": 0.227, "r²SCAN": 0.187, "PBEsol": 0.265, "LDA": 0.321, "one-shot HSE06": 0.163, "methods_agree_on_the_sign": "yes"}, "change_from_the_undoped_film_in_the_top's_vacuum_over_the_bottom's_eV": {"r²SCAN+rVV10": -0.56, "r²SCAN": -0.56, "PBEsol": -0.52, "LDA": -0.52}, "the_film's_own_edges_eV": {"r²SCAN+rVV10": {"top": {"ionisation_energy": 7.45, "electron_affinity": 3.41}, "bottom": {"ionisation_energy": 8.01, "electron_affinity": 3.97}, "gap": 4.04}, "one-shot HSE06": {"top": {"ionisation_energy": 8.22, "electron_affinity": 2.94}, "bottom": {"ionisation_energy": 8.78, "electron_affinity": 3.5}, "gap": 5.28}}, "r²SCAN+rVV10_sites": [{"what": "Al", "depth_under_the_top_layer_A": 0.17, "coordination": 4.0, "bond_A": 1.766, "bader_charge_e": 2.47}, {"what": "Al", "depth_under_the_top_layer_A": 0.42, "distances_to_those_before_A": [3.23], "coordination": 4.1, "bond_A": 1.811, "bader_charge_e": 2.48}, {"what": "O vacancy", "depth_under_the_top_layer_A": -1.15, "distances_to_those_before_A": [2.2, 2.15]}]}, "in the second layer": {"search": "PET-MAD relaxed 891 starts, of which 76 left the phase, and r²SCAN+rVV10 relaxed 2. Of PET-MAD's starts, 8 came from the forms that like dopants or hosts take. The others ended +0.29 eV from this one.", "r²SCAN+rVV10_change_in_the_bonds_far_from_them_A": 0.02, "that_change_in_each_layer_from_the_top_A": [0.34, 0.49, 0.14, 0.04, 0.01, 0.01], "solution_energy_eV_per_Al": {"r²SCAN+rVV10": 0.586, "r²SCAN": 0.525, "PBEsol": 0.583, "LDA": 0.725, "one-shot HSE06": 0.529, "methods_agree_on_the_sign": "yes"}, "change_from_the_undoped_film_in_the_top's_vacuum_over_the_bottom's_eV": {"r²SCAN+rVV10": -0.44, "r²SCAN": -0.44, "PBEsol": -0.42, "LDA": -0.42}, "the_film's_own_edges_eV": {"r²SCAN+rVV10": {"top": {"ionisation_energy": 7.56, "electron_affinity": 3.57}, "bottom": {"ionisation_energy": 8.0, "electron_affinity": 4.01}, "gap": 3.99}, "one-shot HSE06": {"top": {"ionisation_energy": 8.33, "electron_affinity": 3.12}, "bottom": {"ionisation_energy": 8.77, "electron_affinity": 3.56}, "gap": 5.21}}, "r²SCAN+rVV10_sites": [{"what": "Al", "depth_under_the_top_layer_A": 2.81, "coordination": 4.0, "bond_A": 1.76, "bader_charge_e": 2.47}, {"what": "Al", "depth_under_the_top_layer_A": 2.42, "distances_to_those_before_A": [3.25], "coordination": 5.0, "bond_A": 1.906, "bader_charge_e": 2.51}, {"what": "O vacancy", "depth_under_the_top_layer_A": 1.12, "distances_to_those_before_A": [2.27, 2.15]}]}, "in the middle": {"search": "PET-MAD relaxed 922 starts, of which 170 left the phase, and r²SCAN+rVV10 relaxed 4. Of PET-MAD's starts, 10 came from the forms that like dopants or hosts take. The others ended -0.58 (out of the phase), +0.05 and +0.05 eV from this one.", "r²SCAN+rVV10_change_in_the_bonds_far_from_them_A": 0.15, "that_change_in_each_layer_from_the_top_A": [0.36, 0.82, 0.83, 0.29, 0.09, 0.03], "solution_energy_eV_per_Al": {"r²SCAN+rVV10": 0.717, "r²SCAN": 0.614, "PBEsol": 0.657, "LDA": 0.864, "one-shot HSE06": 0.605, "methods_agree_on_the_sign": "yes"}, "change_from_the_undoped_film_in_the_top's_vacuum_over_the_bottom's_eV": {"r²SCAN+rVV10": 0.04, "r²SCAN": 0.04, "PBEsol": 0.05, "LDA": 0.05}, "the_film's_own_edges_eV": {"r²SCAN+rVV10": {"top": {"ionisation_energy": 8.07, "electron_affinity": 4.36}, "bottom": {"ionisation_energy": 8.03, "electron_affinity": 4.31}, "gap": 3.72}, "one-shot HSE06": {"top": {"ionisation_energy": 8.84, "electron_affinity": 3.9}, "bottom": {"ionisation_energy": 8.8, "electron_affinity": 3.86}, "gap": 4.94}}, "r²SCAN+rVV10_sites": [{"what": "Al", "depth_under_the_top_layer_A": 4.85, "coordination": 4.0, "bond_A": 1.803, "bader_charge_e": 2.49}, {"what": "Al", "depth_under_the_top_layer_A": 5.45, "distances_to_those_before_A": [3.54], "coordination": 4.6, "bond_A": 1.856, "bader_charge_e": 2.5}, {"what": "O vacancy", "depth_under_the_top_layer_A": 4.07, "distances_to_those_before_A": [3.48, 4.96]}]}}, "r²SCAN+rVV10_structure_with_the_dopants_in_the_top_layer": {"cell_A": [[10.169, 0.0, 0.0], [0.0, 5.273, 0.0], [0.0, 0.0, 29.0]], "fractional_positions": {"O": "0.4974 0.3219 0.7586; 0.2090 0.4177 0.7562; 0.7593 0.7471 0.7461; 0.2191 0.8849 0.6988; 0.9822 0.6003 0.6924; 0.7309 0.2114 0.6867; 0.5054 0.6956 0.6787; 0.9699 0.0820 0.6722; 0.4644 0.1877 0.6720; 0.2373 0.3745 0.6709; 0.7527 0.7045 0.6597; 0.0404 0.3483 0.6022; 0.2723 0.7455 0.6007; 0.7789 0.1012 0.5988; 0.5354 0.2638 0.5909; 0.5272 0.7569 0.5875; 0.2781 0.2382 0.5852; 0.0357 0.8440 0.5835; 0.8004 0.5903 0.5750; 0.2519 0.8203 0.5121; 0.0060 0.2007 0.5098; 0.7538 0.2290 0.5068; 0.5024 0.2020 0.5045; 0.5033 0.7072 0.4987; 0.0083 0.6958 0.4981; 0.2452 0.3400 0.4969; 0.7533 0.7328 0.4937; 0.3221 0.0920 0.4286; 0.8001 0.1059 0.4257; 0.5732 0.3397 0.4245; 0.0397 0.2885 0.4196; 0.0745 0.8056 0.4098; 0.5505 0.8182 0.4030; 0.8168 0.5999 0.4021; 0.3068 0.5981 0.3989; 0.2564 0.2143 0.3393; 0.5051 0.2309 0.3392; 0.7617 0.8542 0.3305; 0.0003 0.7070 0.3285; 0.0039 0.2095 0.3281; 0.5094 0.7281 0.3152; 0.2536 0.7351 0.3145; 0.7393 0.3589 0.3050; 0.2218 0.2744 0.2532; 0.4993 0.2548 0.2482; 0.0036 0.8243 0.2430; 0.7226 0.8305 0.2414", "Zr": "0.3336 0.1848 0.7287; 0.6330 0.5004 0.7210; 0.6150 0.9868 0.6405; 0.8706 0.3950 0.6377; 0.1410 0.0384 0.6325; 0.4026 0.4853 0.6289; 0.3946 0.9813 0.5497; 0.1354 0.5271 0.5483; 0.8754 0.9332 0.5437; 0.6347 0.4880 0.5403; 0.1415 0.0215 0.4659; 0.8810 0.4390 0.4621; 0.6270 0.9988 0.4586; 0.3974 0.4524 0.4544; 0.9170 0.9670 0.3766; 0.3785 0.9334 0.3665; 0.1240 0.4891 0.3663; 0.6441 0.5302 0.3638; 0.3732 0.4170 0.2900; 0.1243 0.0024 0.2845; 0.6227 0.0480 0.2843; 0.8556 0.6507 0.2764", "Al": "0.1469 0.5828 0.7090; 0.8640 0.8554 0.7003"}}, "notes_on_the_results": {"doubts": ["The film with the dopants in the middle is only metastable. Another, in which the bonds far from them change by 0.24 Å, lies 0.58 eV a cell lower in r²SCAN+rVV10. No barrier towards the lower film was calculated, so this one may only rest on a shoulder on the way there.", "PET-MAD hasn't shown that the film with the dopants in the middle returns to its phase with the host's own atoms put back, so its values may include a lasting rearrangement of the host.", "With the dopants in the middle, the bonds of a face's layer change by 0.36 Å, though the film passes our mark, so the values that count from it include that rearrangement.", "The undoped film may have such a lower form too, whether or not its own record has found one, so this doesn't show that the dopants cause it."]}, "run_times": ["a crystal's r²SCAN+rVV10 relaxation in VASP, with steps from PET-MAD, 10 runs (12 to 24 atoms): 274 to 1,537 s each on 16 vCPUs (AMD EPYC, Intel Xeon).", "a search of the faces with the learned potential PET-MAD, 4 runs (36 to 72 atoms): 146 to 364 s each on 16 vCPUs (AMD EPYC, Intel Xeon).", "a film's r²SCAN+rVV10 relaxation in VASP, with steps from PET-MAD, 14 runs (36 to 72 atoms): 512 to 2,221 s each on 16 vCPUs (AMD EPYC, Intel Xeon).", "a crystal's r²SCAN+rVV10 relaxation in VASP, with steps from PET-MAD, 3 runs (10 to 12 atoms): 330 to 446 s each on 8 vCPUs (AMD EPYC, Intel Xeon).", "a search of the dopants' sites with the learned potential PET-MAD, 12 runs (71 atoms): 297 to 708 s each on 32 vCPUs (AMD EPYC, Intel Xeon).", "a search of the dopants' sites with the learned potential PET-MAD, 9 runs (71 atoms): 28 to 125 s each on 8 vCPUs (AMD EPYC, Intel Xeon).", "a film's single points in VASP, in r²SCAN+rVV10, r²SCAN, PBEsol and the LDA, with Bader's charges by critic2, 4 runs (71 to 72 atoms): 1,720 to 2,347 s each on 16 vCPUs (AMD EPYC).", "a film's one-shot HSE06 single point in VASP, after one in r²SCAN+rVV10, 4 runs (71 to 72 atoms): 916 to 1,317 s each on 16 vCPUs (AMD EPYC, Intel Xeon).", "a crystal's single points in VASP, in r²SCAN+rVV10, r²SCAN, PBEsol and the LDA, with Bader's charges by critic2, 2 runs (10 to 24 atoms): 283 to 332 s each on 8 vCPUs (AMD EPYC).", "a crystal's one-shot HSE06 single point in VASP, after one in r²SCAN+rVV10 (24 atoms): 114 s on 16 vCPUs (Intel Xeon).", "a crystal's one-shot HSE06 single point in VASP, after one in r²SCAN+rVV10, 2 runs (10 to 12 atoms): 153 to 197 s each on 8 vCPUs (AMD EPYC).", "a crystal's single points in VASP, in r²SCAN+rVV10, r²SCAN, PBEsol and the LDA, with Bader's charges by critic2 (12 atoms): 179 s on 16 vCPUs (AMD EPYC)."]}